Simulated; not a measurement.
{"title": "Selective deposition: MoO₂Cl₂ [dichlorodioxomolybdenum] on a layer of the inhibitor BuPO₃H₂ [butylphosphonic acid] on hydroxylated monoclinic ZrO₂(-111), with 4.5 bridging OH per nm²", "layer": {"each_molecule_binds_by": "BuPO₃H₂ + OH* → PC₄H₁₀O₃* + H₂O", "molecules_in_the_full_cell": 6, "molecules_per_nm2": 4.5, "note": "The layer is taken as given here, whether or not it would form and last at a process's temperature. Its groups differ in their H atoms, and by their shortest bonds the cell has 3 PC₄H₁₀O₃, 2 PC₄H₉O₃ and 1 PC₄H₁₁O₃."}, "notation": "A star marks what is bound to the surface, and an inhibitor's group is written as its formula in square brackets.", "series": [{"series": "Selective deposition: MoO₂Cl₂ [dichlorodioxomolybdenum] on a layer of BuPO₃H₂ [butylphosphonic acid] on each surface", "what_changes": "the surface"}, {"series": "Selective deposition: each precursor on a layer of BuPO₃H₂ [butylphosphonic acid] on hydroxylated monoclinic ZrO₂(-111), with 4.5 bridging OH per nm²", "what_changes": "the precursor"}, {"series": "Selective deposition: MoO₂Cl₂ [dichlorodioxomolybdenum] on a layer of each inhibitor on hydroxylated monoclinic ZrO₂(-111), with 4.5 bridging OH per nm²", "what_changes": "the inhibitor"}], "method": {"slab": "The slab was cut from the bulk crystal, with 3 trilayers, of which the lowest is held. Water was split on it, at places that were sought with the learned potential PET-MAD and ranked in r²SCAN+rVV10. Its back has the same ending, which is held too. Learned potentials proposed the layer's packing. For this record DFT relaxed all but the 45 held atoms of the slab's 222 (Zr₃₆P₆C₂₄H₆₆O₉₀), in a periodic cell of 11.97 by 12.18 Å at 114° (1.33 nm²) that is 30 Å high. Those atoms and that height are the full layer's.", "dft": "Plane-wave PAW DFT, with a cutoff of 540 eV (around which the plane waves fade out), the Γ point alone, Gaussian smearing of 0.01 eV and a dipole correction. Each gas is one molecule in a box, at the same cutoff. Structures were converged on r²SCAN+rVV10's own forces, to 0.05 eV/Å, or at worst 0.1, unless a doubt says otherwise, by our optimiser, in which a learned potential only chooses the next point. Each energy is then a single point with a search for lower electronic states, magnetic ones included. The values in HSE06-D3(BJ), optB88-vdW, rev-vdW-DF2 and ωB97M-V are such single points on r²SCAN+rVV10's structures, and not those methods' own minima or saddles.", "search": "The structures were proposed by the potential PET-MAD (PET-MAD-S 1.6, learned from r²SCAN without spin), with D3(BJ) added. For binding, the whole precursor was dropped on the layer from up to 26 starts, and the lowest were briefly annealed with the layer. A reaction's own start counts as bound too, unless the potential's way in to it has a hump that would hinder it. A lower start behind such a hump is noted, or listed as a reaction if it binds by over 1.8 eV. Each search's energies count from the lowest, in DFT, of a few forms of the layer alone, among them any lower one that it had itself made. These reactions were searched, unless a note says otherwise: the sort that is fastest on the clean face and up to two others, at the roomiest places that the layer leaves, and the likeliest of a few sorts of attack on the inhibitor. For each, the precursor was lowered into the layer from up to 26 starts, held with its bonds half made, and annealed. The lowest structures were climbed to saddles, or scanned along those bonds. Where the top was low, the precursor was also drawn back out by stages, to look for a higher point on its way in. DFT then converged the best path's top and its products, but didn't follow the path between them. A saddle has a negative curvature in DFT along the reacting bonds, and may have soft unstable motions besides. Where none was reached, the top is a structure that springs held, without the springs' energy, which can lie above or below the true saddle. Where the way in has a top too, the values are for the one whose free energy at 500 K is estimated to be higher, and each rate takes whichever is higher by its own method and temperature. One search or more was repeated with springs that keep the face's reacting atoms or the attacked inhibitor in place, as its first path had strayed. That can also bar a real path, such as one that pulls an atom out of the face. A second learned potential also annealed some of the best structures, and its structure is used where DFT found that clearly lower. A lower pose or path, or another reaction altogether, may exist.", "warnings": "The optimiser's points go through the program's interface for dynamics, which can warn of a trajectory's energy whenever the search jumps to an unrelated structure. A real change of electronic state at a given structure shows against its single point, and is then listed as a doubt.", "states": "All of these are r²SCAN+rVV10's, unless a key names another method. An atom's number is its place in the cell, and a bonded neighbour is any atom within about 1.3 times the sum of the covalent radii, which at a saddle can be a mere contact. Energies count from the surface before the step, with any arriving gas far away. A slab's gap and edges are those of the whole thin slab at its k-points, surface states and underside included, so they aren't the material's own. The dipole is the whole cell's, and is positive where its positive end is on top. The room above a site is the mean distance to the inhibitors' nearest heavy atom from points 1.5, 3 and 4.5 Å above it, each counted up to 6 Å. Positions are those of the precursor and the atoms that hold it, with the vacuum along +z.", "rates": "Rates are by transition-state theory, from each named method's energies on r²SCAN+rVV10's structures, with a value for each temperature. The spread is the range of the methods' logarithms. rev-vdW-DF2 and optB88-vdW are close kin, so their agreement shows little. Gases are ideal, with their translation, rigid rotation, symmetry number and spin. Calculated vibrations are r²SCAN+rVV10's harmonic ones, of the whole molecule and of the surface's light atoms that it engages. A small imaginary one counts as real, and any under 50 cm⁻¹ is raised to that. Vibrations from the clean face are r²SCAN+rVV10's harmonic ones for the same sort of state without the inhibitor, so they leave out any entropy that crowding takes. Estimated vibrations come from a rule of ours, which turns a gas's rigid motions into soft vibrations and is fitted to calculated ones, so their prefactors are only typical ones. On 919 calculated states, most of them outside that fit, it misses the free energy's thermal part by 12% on average (about 13-fold in a rate at 280 °C), and by far more with bulky ligands, so it's shifted to match a like calculated state where there is one. Every site is taken to cover 0.2 nm², to match the calculated one, to ignore its neighbours and to trap each molecule that strikes it while it's empty. Desorption follows from that by detailed balance. “At once” marks a constant over kT/h, about 10¹³ s⁻¹, where this theory fails and no spread is given. A reaction's rate is how fast an unreacted site is converted for good, if that were its only reaction. A product can fall back until its by-product leaves, or until a further step uses it up, which is assumed to take a second. Only the time that a site spends unreacted is counted, so a rate can exceed that step's. The rate includes the wait for a molecule, so it can't exceed the collisions, and methods that all reach that limit may still differ on the barrier. Tunnelling, other conformers and a weakly bound molecule's free gliding are left out, so the spread isn't the whole error. These are single steps on an ideal face, and not rates of growth."}, "known_errors": ["This method's transition states missed our check against measurements: r²SCAN+rVV10 put 18 of 19, mostly of small molecules on silicon and metals, lower against the gas than experiments do, and was off by 0.38 eV on average (76% of their mean size, or 3.7 decades in a rate at 250 °C), and rev-vdW-DF2 by 0.30 eV (59%). A second check judged r²SCAN+rVV10's mean errors by pass marks that we fixed beforehand. Its measurements are mostly of small molecules, and its desorptions mostly of weakly bound ones, near 200 K. The 55 free-energy barriers to desorption from metals were 22% off, mostly too high, which passes, but is no better than guessing one value for all (rev-vdW-DF2 was 30% off, mostly too low, and misses). Without Au and Ag r²SCAN+rVV10's error is 32%, which would miss. The 31 on bare oxides and graphite were 18% off, which passes (rev-vdW-DF2 was 29% off, and misses). The 20 prefactors of desorption were 1.5 decades off, mostly too high, which only just passes, but is no better than guessing one value for all. The 16 free-energy barriers to a first reaction on metals were 26% off, mostly too low, which misses (rev-vdW-DF2 was 26% off, mostly too low, and misses). The 14 free-energy barriers to a layer's decomposition on metals were 51% off, mostly too high, which misses, and is no better than guessing one value for all (rev-vdW-DF2 was 50% off, and misses). The worst was four times too high, in a perfect layer that left its fragments no free site, and 3 more layers gave no value. The 10 chances that a precursor reacts at a collision were 4.2 decades off, too high in 8, which misses, and is no better than guessing one value for all (rev-vdW-DF2 was 4.0 decades off, too high in 8, and misses). About half of those references are our estimates from the dose that saturates a face, whereas the calculation is for its best site. The 12 chances that H₂ or CH₄ reacts at a collision with a metal were 1.6 decades off, too high in 12, which passes (rev-vdW-DF2 was 1.0 decades off, too high in 10, and passes). The 43 full layers' densities were 27% off, which misses. On metals the outcome was right for 42 of 43 molecules that react on heating, and 18 of 27 that leave whole, which misses. Another 5 of its slowest cases hadn't ended. No rate was checked for a precursor of Mo, Ru or Hf, on a native oxide, or for any precursor on a layer.", "The layer is one packing in a small periodic cell, on an ideal slab, and a missing molecule repeats in every cell. A real layer has a range of gaps, and boundaries and dirt, and can spread aside to make room. A co-reactant can also change it, as by hydrolysing a silane's remaining ligands. So these numbers don't say whether a real film grows. No barrier in a layer has been checked against a measurement.", "Forty cases on layers were searched again, from another seed and with twice the effort. In r²SCAN+rVV10, 76 bound states moved by 0.06 eV on average (5% of the binding), and three were lower by 0.2 to 0.9 eV. 126 reactions' tops moved by 0.15 eV (13% of their mean distance from the gas's level): 12 were lower by 0.2 to 1.3 eV, and 14 higher by 0.2 to 1.0. So the fastest rate at 250 °C moved over a hundredfold on 17 of 75 faces. Both searches share their potentials and their rules for sites, and can miss the same path.", "Outside the rates, energies are electronic ones, extrapolated to no smearing, with no zero-point, thermal or entropy terms and no spin–orbit coupling. They hold for this slab and coverage, and the slab's size wasn't varied for this case.", "These are calculated steps on ideal slabs, and no forecast of whether or where a film grows, even where the methods agree. A rule that we built on such steps called 22 of 50 published cases of selective deposition rightly (44%), where always saying “no selectivity” gets 25."], "on_the_full_layer": {"the_layer_alone": {"room_above_the_roomiest_site_Å": 2.4, "gap_eV": {"r²SCAN+rVV10": 4.36, "HSE06-D3(BJ)": 5.48}, "band_edges_from_the_vacuum_eV": {"r²SCAN+rVV10": {"highest_filled": -5.92, "lowest_empty": -1.56}, "HSE06-D3(BJ)": {"highest_filled": -6.63, "lowest_empty": -1.15}}, "dipole_e_Å": 0.43}, "binding": {"value": {"quantity": "adsorption energy of the whole precursor, which is negative where it binds", "eV": {"r²SCAN+rVV10": -0.52, "HSE06-D3(BJ)": -0.61, "optB88-vdW": -0.66, "rev-vdW-DF2": -0.44, "ωB97M-V": -0.56}, "agreement": "The slab's 5 methods with dispersion agree on the sign, and span 0.22 eV, or 42% of r²SCAN+rVV10's value."}, "held_by": "no bond or hydrogen bond, going by distances", "shortest_distances_Å": {"its Mo to an inhibitor's H": 2.99}, "height_of_its_Mo_above_the_undisturbed_layer's_highest_heavy_atom_Å": 0.2, "bader_charge_of_the_bound_molecule_e": -0.01, "notes_on_the_results": {"doubts": ["The search met a form of the layer that lies 0.27 eV below the one that it was given, and its energies count from that."]}}, "reactions": [{"sort": "exchange of its Cl with the face's O–H", "equation": "O–H* + MoO₂Cl₂ → O–MoO₂Cl* + HCl"}, {"sort": "an attack at the inhibitor's own O–H", "equation": "[C₄H₁₀O₃P]H* + MoO₂Cl₂ → [C₄H₁₀O₃P]MoO₂Cl* + HCl"}], "not_searched": ["The clean face's reaction O–H* + MoO₂Cl₂ → O–MoOCl₂(OH)* wasn't searched here.", "The clean face's reaction MoO₂Cl₂ → MoO₂Cl* + Cl* wasn't searched here."], "rates": {"celsius": [250, 400, 550], "gas_pressure_Pa": 10, "log10_collisions_with_a_site_per_second": [4.2, 4.2, 4.1], "the_whole_molecule": {"vibrations": "estimated", "entropy_of_adsorption_J_per_mol_K_at_400_C_and_1_bar": -163, "desorption": {"log10_rate_constant_per_second": {"r²SCAN+rVV10": [12.8, "at once", "at once"], "rev-vdW-DF2": ["at once", "at once", "at once"], "optB88-vdW": [11.5, 12.6, "at once"], "HSE06-D3(BJ)": [11.9, 12.9, "at once"], "ωB97M-V": [12.4, "at once", "at once"]}}, "log10_share_of_sites_taken_if_it_did_not_react": {"r²SCAN+rVV10": [-8.6, -9.5, -10.0], "rev-vdW-DF2": [-9.3, -10.1, -10.5], "optB88-vdW": [-7.3, -8.5, -9.2], "HSE06-D3(BJ)": [-7.7, -8.8, -9.4], "ωB97M-V": [-8.2, -9.2, -9.7], "spread": [2.0, 1.6, 1.3]}}, "reactions": [{"equation": "O–H* + MoO₂Cl₂ → O–MoO₂Cl* + HCl"}, {"equation": "[C₄H₁₀O₃P]H* + MoO₂Cl₂ → [C₄H₁₀O₃P]MoO₂Cl* + HCl, where the inhibitor's group is in square brackets", "vibrations": "calculated and estimated", "over_its_transition_state_from_the_bound_molecule": {"log10_prefactor_per_second_at_400_C": 12.4, "arrhenius_activation_energy_eV_at_400_C": {"r²SCAN+rVV10": 0.67, "rev-vdW-DF2": 0.84, "optB88-vdW": 0.79, "HSE06-D3(BJ)": 0.77, "ωB97M-V": 0.69}, "log10_rate_constant_per_second": {"r²SCAN+rVV10": [6.0, 7.4, 8.4], "rev-vdW-DF2": [4.4, 6.2, 7.3], "optB88-vdW": [4.8, 6.5, 7.6], "HSE06-D3(BJ)": [5.0, 6.7, 7.7], "ωB97M-V": [5.8, 7.3, 8.2], "spread": [1.6, 1.2, 1.1]}}, "log10_reverse_rate_constant_per_second": {"r²SCAN+rVV10": [7.4, 8.7, 9.5], "rev-vdW-DF2": [7.0, 8.3, 9.2], "optB88-vdW": [6.8, 8.2, 9.1], "HSE06-D3(BJ)": [6.4, 7.9, 8.9], "ωB97M-V": [6.9, 8.3, 9.2], "spread": [1.0, 0.8, 0.6]}, "desorption_of_its_by_product": {"log10_prefactor_per_second_at_400_C": 15.0, "arrhenius_activation_energy_eV_at_400_C": {"r²SCAN+rVV10": 0.52, "rev-vdW-DF2": 0.42, "optB88-vdW": 0.51, "HSE06-D3(BJ)": 0.48, "ωB97M-V": 0.51}, "log10_rate_constant_per_second": {"r²SCAN+rVV10": [9.9, 11.1, 11.8], "rev-vdW-DF2": [10.9, 11.9, 12.4], "optB88-vdW": [10.0, 11.2, 11.8], "HSE06-D3(BJ)": [10.3, 11.4, 12.0], "ωB97M-V": [10.0, 11.2, 11.8], "spread": [1.0, 0.8, 0.6]}}, "log10_chance_that_a_colliding_molecule_reacts_before_it_leaves": {"r²SCAN+rVV10": [-6.7, -6.2, -5.7], "rev-vdW-DF2": [-9.2, -8.0, -7.3], "optB88-vdW": [-6.7, -6.1, -5.7], "HSE06-D3(BJ)": [-6.9, -6.3, -5.8], "ωB97M-V": [-6.5, -6.0, -5.6], "spread": [2.7, 2.0, 1.7]}, "log10_rate_per_site_per_second_if_it_were_the_only_reaction": {"r²SCAN+rVV10": [-2.5, -2.0, -1.6], "rev-vdW-DF2": [-4.9, -3.9, -3.2], "optB88-vdW": [-2.5, -2.0, -1.6], "HSE06-D3(BJ)": [-2.7, -2.1, -1.7], "ωB97M-V": [-2.3, -1.8, -1.5], "spread": [2.6, 2.1, 1.7]}}]}}, "on_the_layer_with_one_molecule_missing": {"the_layer_alone": {"room_above_the_roomiest_site_Å": 2.3, "gap_eV": {"r²SCAN+rVV10": 4.41, "HSE06-D3(BJ)": 5.51}, "band_edges_from_the_vacuum_eV": {"r²SCAN+rVV10": {"highest_filled": -6.29, "lowest_empty": -1.88}, "HSE06-D3(BJ)": {"highest_filled": -7.01, "lowest_empty": -1.5}}, "dipole_e_Å": 0.16}, "binding": {"doubts": ["Some of these results are doubtful; see the notes after them."], "value": {"quantity": "adsorption energy of the whole precursor, which is negative where it binds", "eV": {"r²SCAN+rVV10": -1.02, "HSE06-D3(BJ)": -1.02, "optB88-vdW": -0.75, "rev-vdW-DF2": -0.52}, "agreement": "The slab's 4 methods with dispersion agree on the sign, and span 0.50 eV, or 49% of r²SCAN+rVV10's value."}, "held_by": "bonding of its Mo to the face's O, bonding of its O to the face's Zr, bonding of its Cl to the face's Zr, hydrogen bonding of its Cl to an inhibitor's H and hydrogen bonding of its O to an inhibitor's H", "shortest_distances_Å": {"its Mo to the face's O": 1.97, "its O to the face's Zr": 2.36}, "height_of_its_Mo_above_the_undisturbed_layer's_highest_heavy_atom_Å": -5.4, "bader_charge_of_the_bound_molecule_e": -0.29, "changes_among_the_surface's_own_bonds": "H152–O196 formed, and O112–H152 parted", "notes_on_the_results": {"doubts": ["A proton of the surface has already moved in the bound state, from which no path was searched, so a barrier from it is an upper limit, and a rate that waits on it a lower one.", "The search met a form of the layer that lies 0.74 eV below the one that it was given, and its energies count from that."]}}, "reactions": [{"sort": "exchange of its Cl with the face's O–H", "equation": "O–H* + MoO₂Cl₂ → O–MoO₂Cl* + HCl"}, {"sort": "an attack at the inhibitor's own O–H", "equation": "[C₄H₁₀O₃P]H* + MoO₂Cl₂ → [C₄H₁₀O₃P]MoOCl₂(OH)*", "outcome": "DFT converged a saddle. On the way in between the inhibitors, the potential found no hump that lay above both its own top of the reaction and a level 1.1 eV under the gas.", "doubts": ["Some of these results are doubtful; see the notes after them."], "values": [{"quantity": "energy of the saddle, from the layer and the gas apart", "eV": {"r²SCAN+rVV10": 0.69, "HSE06-D3(BJ)": 0.7, "optB88-vdW": 0.53, "rev-vdW-DF2": 0.72}, "agreement": "The slab's 4 methods with dispersion agree on the sign, and span 0.19 eV, or 28% of r²SCAN+rVV10's value."}, {"quantity": "barrier, from the bound precursor to the saddle", "eV": {"r²SCAN+rVV10": 1.71, "HSE06-D3(BJ)": 1.72, "optB88-vdW": 1.29, "rev-vdW-DF2": 1.24}, "agreement": "The slab's 4 methods with dispersion span 0.48 eV, or 28% of r²SCAN+rVV10's value."}, {"quantity": "reaction energy with all the products on the surface, from the layer and the gas apart", "eV": {"r²SCAN+rVV10": -0.17, "HSE06-D3(BJ)": -0.21, "optB88-vdW": -0.3, "rev-vdW-DF2": -0.07}, "agreement": "The slab's 4 methods with dispersion agree on the sign, and span 0.23 eV, or 135% of r²SCAN+rVV10's value."}], "states": [{"state": "the reaction's top", "energy_eV": 0.69, "lengths_Å": {"H206–O208": 1.12, "Mo207–O195": 2.28, "O195–H206": 1.35}, "height_of_its_Mo_above_the_undisturbed_layer's_highest_heavy_atom_Å": -1.5, "other_changes_among_the_surface's_own_bonds": "Zr105–O196 parted", "bonded_neighbours_Å": {"O195": "P193 1.58, Mo207 2.28", "H206": "O208 1.12, Mo207 2.15", "Mo207": "O209 1.67, O208 1.79, O195 2.28, H206 2.15, Cl211 2.24, Cl210 2.24", "O208": "H206 1.12, Mo207 1.79"}, "bader_charges_e": {"O195": -1.44, "H206": 0.65, "Mo207": 2.52, "O208": -0.95}, "gap_eV": {"r²SCAN+rVV10": 0.77, "HSE06-D3(BJ)": 1.72}, "dipole_e_Å": 0.25}, {"state": "the products on the surface", "energy_eV": -0.17, "lengths_Å": {"H206–O208": 1.03, "Mo207–O195": 1.96, "O195–H206": 3.14}, "height_of_its_Mo_above_the_undisturbed_layer's_highest_heavy_atom_Å": -1.8, "other_changes_among_the_surface's_own_bonds": "Zr105–O196 parted", "bonded_neighbours_Å": {"O195": "P193 1.58, Mo207 1.96", "H206": "O208 1.03", "Mo207": "O209 1.67, O208 1.79, O195 1.96, Cl210 2.32, Cl211 2.32", "O208": "H206 1.03, Mo207 1.79"}, "bader_charges_e": {"O195": -1.39, "H206": 0.69, "Mo207": 2.64, "O208": -1.08}, "gap_eV": {"r²SCAN+rVV10": 1.75, "HSE06-D3(BJ)": 2.73}, "dipole_e_Å": -0.28}], "notes_on_the_results": {"doubts": ["Its saddle wasn't followed down to the reactants and the products.", "Its product's acid group has another O that could also bond to the Mo. That chelate wasn't searched for, and may be lower.", "The search met a form of the layer that lies 0.89 eV below the one that it was given, and its energies count from that."]}}], "not_searched": ["The clean face's reaction O–H* + MoO₂Cl₂ → O–MoOCl₂(OH)* wasn't searched here.", "The clean face's reaction MoO₂Cl₂ → MoO₂Cl* + Cl* wasn't searched here."], "rates": {"celsius": [250, 400, 550], "gas_pressure_Pa": 10, "log10_collisions_with_a_site_per_second": [4.2, 4.2, 4.1], "the_whole_molecule": {"vibrations": "estimated", "entropy_of_adsorption_J_per_mol_K_at_400_C_and_1_bar": -205, "desorption": {"log10_prefactor_per_second_at_400_C": 18.7, "arrhenius_activation_energy_eV_at_400_C": {"r²SCAN+rVV10": 0.95, "HSE06-D3(BJ)": 0.95}, "log10_rate_constant_per_second": {"r²SCAN+rVV10": [9.5, 11.5, 12.8], "rev-vdW-DF2": ["at once", "at once", "at once"], "optB88-vdW": [12.0, "at once", "at once"], "HSE06-D3(BJ)": [9.5, 11.5, 12.8]}}, "log10_share_of_sites_taken_if_it_did_not_react": {"r²SCAN+rVV10": [-5.2, -7.4, -8.7], "rev-vdW-DF2": [-10.1, -11.1, -11.8], "optB88-vdW": [-7.8, -9.4, -10.3], "HSE06-D3(BJ)": [-5.3, -7.4, -8.7], "spread": [4.9, 3.7, 3.1]}}, "reactions": [{"equation": "O–H* + MoO₂Cl₂ → O–MoO₂Cl* + HCl"}, {"equation": "[C₄H₁₀O₃P]H* + MoO₂Cl₂ → [C₄H₁₀O₃P]MoOCl₂(OH)*, where the inhibitor's group is in square brackets", "note": "By r²SCAN+rVV10 at 250 °C its product mostly falls back, so its rate rests on the assumed further step, and would be higher if that is quicker.", "vibrations": "estimated", "over_its_transition_state_from_the_bound_molecule": {"log10_prefactor_per_second_at_400_C": 13.2, "log10_rate_constant_per_second": {"r²SCAN+rVV10": [-3.3, 0.4, 2.7], "rev-vdW-DF2": [1.2, 3.9, 5.6], "optB88-vdW": [0.8, 3.6, 5.3], "HSE06-D3(BJ)": [-3.4, 0.3, 2.7], "spread": [4.6, 3.6, 2.9]}}, "log10_rate_per_site_per_second_if_it_were_the_only_reaction": {"r²SCAN+rVV10": [-13.5, -13.8, -13.9], "rev-vdW-DF2": [-14.4, -14.5, -14.5], "optB88-vdW": [-12.2, -12.8, -13.1], "HSE06-D3(BJ)": [-13.1, -13.5, -13.7], "spread": [2.2, 1.7, 1.4]}}]}}, "notes_on_the_results": {"doubts": ["Every OH bridges two Zr, whereas half of those on the like face of HfO₂ are terminal, so the two differ in their sites as well as their cation."]}, "run_times": ["annealing of the layer with the learned potential PET-MAD and D3(BJ), 2 runs (206 to 222 atoms): 1,271 to 1,828 s each on 16 vCPUs (AMD EPYC).", "search for the precursor's poses on the layer with the learned potential PET-MAD and D3(BJ), 2 runs (211 to 227 atoms): 715 to 809 s each on 16 vCPUs (AMD EPYC).", "search for the precursor's reaction in the layer with the learned potential PET-MAD and D3(BJ), 6 runs (211 to 227 atoms): 3,191 to 6,372 s each on 16 vCPUs (AMD EPYC, Intel Xeon).", "r²SCAN+rVV10 relaxation of a molecule in the DFT code, with the learned potential PET-MAD choosing the steps, 2 runs (2 to 5 atoms): 15 to 22 s each on 8 vCPUs (AMD EPYC).", "r²SCAN+rVV10 single point of a molecule in the DFT code, with a search for lower electronic states, 2 runs (2 to 5 atoms): 16 to 33 s each on 8 vCPUs (AMD EPYC).", "r²SCAN+rVV10 relaxation, with the learned potential PET-MAD choosing the steps, 20 runs (206 to 227 atoms): 37 to 743 s each on 16 vCPUs (AMD EPYC, Intel Xeon).", "anneals by molecular dynamics, and relaxations with a learned potential, and not DFT, 6 runs (211 to 227 atoms): 164 to 240 s each on one shared H100.", "r²SCAN+rVV10 single point, with a search for lower electronic states, 13 runs (206 to 227 atoms): 145 to 1,058 s each on 16 vCPUs (AMD EPYC, Intel Xeon).", "r²SCAN+rVV10 held relaxation, with the learned potential PET-MAD choosing the steps, 3 runs (211 to 227 atoms): 87 to 235 s each on 16 vCPUs (AMD EPYC, Intel Xeon).", "r²SCAN+rVV10 search for a saddle in the DFT code, with the learned potential PET-MAD choosing the steps, 4 runs (211 to 227 atoms): 106 to 726 s each on 16 vCPUs (AMD EPYC, Intel Xeon).", "rev-vdW-DF2 single point, with a search for lower electronic states, 3 runs (206 to 222 atoms): 117 to 265 s each on 16 vCPUs (AMD EPYC, Intel Xeon).", "optB88-vdW single point, with a search for lower electronic states, 3 runs (206 to 222 atoms): 78 to 105 s each on 16 vCPUs (AMD EPYC, Intel Xeon).", "HSE06-D3(BJ) single point, with a search for lower electronic states, 3 runs (206 to 222 atoms): 824 to 2,007 s each on 16 vCPUs (Intel Xeon).", "ωB97M-V single point, with a search for lower electronic states (222 atoms): 4,454 s on 16 vCPUs (Intel Xeon).", "rev-vdW-DF2 single point of a molecule in the DFT code, with a search for lower electronic states, 2 runs (2 to 5 atoms): 15 to 16 s each on 8 vCPUs (AMD EPYC).", "optB88-vdW single point of a molecule in the DFT code, with a search for lower electronic states, 2 runs (2 to 5 atoms): 11 to 15 s each on 8 vCPUs (AMD EPYC).", "HSE06-D3(BJ) single point of a molecule in the DFT code, with a search for lower electronic states, 2 runs (2 to 5 atoms): 14 to 23 s each on 8 vCPUs (AMD EPYC).", "ωB97M-V single point of a molecule in the DFT code, with a search for lower electronic states, 2 runs (2 to 5 atoms): 35 to 38 s each on 8 vCPUs (AMD EPYC).", "rev-vdW-DF2 single points on 5 structures in the DFT code, with a search for lower electronic states, 2 runs (211 to 227 atoms): 391 to 954 s each on 16 vCPUs (AMD EPYC, Intel Xeon).", "optB88-vdW single points on 5 structures in the DFT code, with a search for lower electronic states, 2 runs (211 to 227 atoms): 655 to 705 s each on 16 vCPUs (Intel Xeon).", "HSE06-D3(BJ) single points on 5 structures in the DFT code, with a search for lower electronic states, 2 runs (211 to 227 atoms): 6,515 to 8,803 s each on 16 vCPUs (Intel Xeon).", "a run of the DFT code that needed more memory (227 atoms): 4,078 s on 16 vCPUs (Intel Xeon).", "ωB97M-V single points on 5 structures in the DFT code, with a search for lower electronic states (227 atoms): 15,140 s on 32 vCPUs (Intel Xeon).", "r²SCAN+rVV10 force constants by finite differences in the DFT code, 2 runs (222 to 227 atoms): 895 to 1,308 s each on 16 vCPUs (Intel Xeon).", "r²SCAN+rVV10 force constants by finite differences in the DFT code (5 atoms): 143 s on 8 vCPUs (AMD EPYC)."]}